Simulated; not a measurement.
{"material": "YAu on GaP(110)", "family": "metallic compounds on III–V and II–VI semiconductors", "design": {"semiconductor": "GaP", "face": "(110)", "contact": "YAu"}, "name": "YAu on GaP(110)", "semiconductor": "GaP", "semiconductor_face": "(110)", "contact": "YAu", "contact_structure": "relaxed from COD 1510318", "contact_space_group": "Pm-3m", "spin": "none, so any magnetic order is left out", "terminating_element": null, "segregated_element": null, "method": "Periodic cells of alternating semiconductor and contact, each with two interfaces and its own orientation of the contact, which takes the strain. The learned potential PET-MAD chose each cell's endings and arrangement. Our DFT code then relaxed all but the semiconductor's middle in r²SCAN (PAW, 480 eV). A barrier joins r²SCAN's Fermi level to the bulk's HSE06 band edges through the electrostatic potential in that middle, with spin–orbit coupling in the valence edge. It and the interface energy are means of the cell's two interfaces. The interface energy is against the bulk semiconductor and the strained contact, whose strain energy is the learned potential's, at the chemical potentials given, which are in the middle of any range that is left free, and against the pure element for any added atoms. That with no reservoir has each cell at the potentials that favour it least, of those that the two crystals allow. A relaxation has settled once its forces are under 0.12 eV/Å and the next step promises under 0.03 eV, or once they are under 0.35 eV/Å and two steps have gained under 0.03 eV.", "check_against_measurements": {"summary": "This method failed its comparison with measurements on such contacts. Against 47 published barriers of cleanly laid contacts on III–V crystals, nearly all pure metals and two on an antimony-covered face, it was 0.30 eV off (root mean square), and 0.19 eV too low on average. The difference between two contacts on one crystal was 0.22 eV off, which is worse than the 0.17 eV of predicting none, though the difference between two semiconductors under one metal did beat that. These compounds, the ordered alloys and interface energies are unchecked. So these values are this method's, and aren't known to be a real contact's.", "properties": {}}, "notes": ["every interface is clean and at 0 K; the search lets the outer 3 to 4 Å of each crystal mix, which for a reactive metal can take up most or all of the contact, as that may be only 11 Å thick", "the search is short and can miss the lowest arrangement, and the barriers have no image lowering or band bending", "the k-mesh is shifted to leave out the zone's centre, so states at a band's very edge aren't sampled; a negative barrier means that the Fermi level lies in the band, and its size is rough", "VASP supplied the band edges' small steps from the k-mesh to the true extrema, and the spin–orbit shift"], "caution": "Some of these results are doubtful; see the notes after them.", "electron_barrier_eV": 0.97, "hole_barrier_eV": 1.26, "hse06_band_gap_eV": 2.23, "interface_energy_J_per_m2": -0.33, "interface_energy_with_no_reservoir_J_per_m2": 0.41, "values_are": "means over the cells", "cells_without_a_result": 0, "barrier_standard_error_eV": 0.15, "barrier_standard_error_is": "from the difference between a cell's two interfaces", "chemical_potentials_against_the_elements_eV": {"Ga": -0.53, "P": -0.53, "Y": -0.94, "Au": -0.94}, "cells": [{"contact_face": "(210)", "contact_strains_percent": [1.4, -3.8], "area_angstrom2": 84.0, "formula": "Au20Ga52P58Y25", "electron_barrier_eV": 0.97, "hole_barrier_eV": 1.26, "interface_energy_J_per_m2": -0.33, "rough_electron_barriers_at_the_semiconductors_upper_and_lower_faces_from_the_field_in_its_middle_eV": [0.82, 1.13], "k_mesh": [4, 4, 1], "largest_force_eV_per_angstrom": 0.062, "relaxation_settled": true, "thickest_mixed_layer_angstrom": 3.0, "contact_atoms": 45, "contact_atoms_over_3.6_angstrom_from_the_semiconductors": 15, "structure_from_the_learned_potential": {"lattice_angstrom": [[7.707, 0.0, 0.0], [0.0, 10.9, 0.0], [2.3, 5.09, 39.096]], "species": ["Y", "Y", "Y", "Au", "Au", "Au", "Ga", "P", "Y", "Y", "Au", "P", "P", "Y", "Y", "Y", "Au", "Y", "P", "P", "Ga", "Ga", "P", "P", "P", "P", "Ga", "Ga", "Ga", "Ga", "Ga", "Ga", "Ga", "Ga", "P", "P", "P", "P", "Ga", "P", "Ga", "P", "Ga", "P", "Ga", "P", "Ga", "P", "Ga", "P", "Ga", "P", "Ga", "P", "Ga", "P", "Ga", "P", "Ga", "P", "Ga", "P", "Ga", "P", "Ga", "P", "Ga", "P", "Ga", "P", "Ga", "P", "Ga", "P", "Ga", "P", "Ga", "P", "Ga", "P", "Ga", "P", "Ga", "P", "Ga", "P", "Ga", "P", "Ga", "P", "Ga", "P", "Ga", "P", "P", "P", "P", "P", "Ga", "Ga", "Ga", "Ga", "Ga", "Ga", "P", "Ga", "Ga", "P", "P", "P", "P", "Ga", "Ga", "P", "P", "Ga", "P", "Ga", "Y", "P", "P", "Ga", "P", "P", "Y", "Y", "Y", "Y", "P", "Au", "Y", "Au", "Y", "Au", "Au", "Au", "Au", "Y", "Y", "Y", "Au", "Au", "Au", "Y", "Y", "Y", "Au", "Au", "Au", "Y", "Y", "Y", "Au", "Au", "Au"], "cartesian_positions_angstrom": [[1.433, 5.092, -16.004], [1.055, 1.348, -16.029], [1.416, 8.768, -15.965], [3.847, 7.007, -15.645], [3.793, 10.555, -15.645], [3.504, 3.067, -15.476], [5.756, 1.536, -14.91], [0.286, 6.842, -14.265], [5.812, 4.651, -14.212], [5.876, 8.932, -14.13], [0.771, 3.102, -13.845], [0.84, 10.484, -13.754], [4.08, 6.589, -13.196], [3.189, 1.208, -12.993], [2.066, 8.394, -12.368], [6.929, 1.226, -12.089], [6.691, 6.771, -12.188], [2.253, 4.806, -12.04], [4.463, 10.006, -11.778], [7.138, 4.214, -11.619], [4.822, 3.387, -11.219], [6.522, 9.001, -11.006], [1.819, 1.389, -9.992], [2.022, 6.774, -9.89], [5.871, 6.992, -9.607], [5.645, 1.548, -9.566], [3.812, 10.979, -9.643], [4.074, 5.396, -9.645], [-0.005, 5.496, -9.576], [7.634, 10.829, -9.523], [1.932, 2.697, -7.875], [1.962, 8.1, -7.806], [5.788, 8.232, -7.614], [5.778, 2.794, -7.607], [3.831, 9.541, -7.763], [0.025, 4.085, -7.704], [3.848, 4.12, -7.673], [0.046, 9.53, -7.616], [0.05, 0.036, -5.731], [5.773, 6.79, -5.762], [0.017, 5.448, -5.775], [5.79, 1.339, -5.766], [3.836, -0.006, -5.794], [1.921, 6.826, -5.811], [3.823, 5.454, -5.752], [1.949, 1.402, -5.852], [1.927, 2.725, -3.854], [0.0, 9.538, -3.854], [1.927, 8.175, -3.854], [0.0, 4.088, -3.854], [5.781, 2.725, -3.854], [3.854, 9.538, -3.854], [5.781, 8.175, -3.854], [3.854, 4.088, -3.854], [3.854, 5.45, -1.927], [1.927, 1.362, -1.927], [3.854, 0.0, -1.927], [1.927, 6.812, -1.927], [0.0, 5.45, -1.927], [5.781, 1.362, -1.927], [0.0, 0.0, -1.927], [5.781, 6.812, -1.927], [5.781, 8.175, 0.0], [3.854, 4.088, 0.0], [5.781, 2.725, 0.0], [3.854, 9.538, 0.0], [1.927, 8.175, 0.0], [0.0, 4.088, 0.0], [1.927, 2.725, 0.0], [0.0, 9.538, 0.0], [0.0, 0.0, 1.927], [5.781, 6.812, 1.927], [0.0, 5.45, 1.927], [5.781, 1.362, 1.927], [3.854, 0.0, 1.927], [1.927, 6.812, 1.927], [3.854, 5.45, 1.927], [1.927, 1.362, 1.927], [1.927, 2.725, 3.854], [0.0, 9.538, 3.854], [1.927, 8.175, 3.854], [0.0, 4.088, 3.854], [5.781, 2.725, 3.854], [3.854, 9.538, 3.854], [5.781, 8.175, 3.854], [3.854, 4.088, 3.854], [3.846, 5.463, 5.767], [1.926, 1.356, 5.793], [3.842, -0.016, 5.779], [1.92, 6.812, 5.808], [0.004, 5.457, 5.765], [5.774, 1.354, 5.776], [0.0, -0.008, 5.761], [5.78, 6.801, 5.773], [7.682, 9.511, 7.672], [0.024, 4.078, 7.689], [3.833, 9.495, 7.708], [3.844, 4.11, 7.704], [5.771, 2.773, 7.652], [1.952, 2.725, 7.715], [5.759, 8.139, 7.701], [1.898, 8.16, 7.746], [-0.002, 10.989, 9.483], [3.892, 10.893, 9.583], [5.755, 1.383, 9.519], [7.659, 5.377, 9.621], [3.851, 5.374, 9.683], [1.952, 1.364, 9.637], [5.765, 6.749, 9.646], [1.92, 6.772, 9.798], [0.035, 9.713, 11.372], [5.935, 8.24, 11.437], [2.049, 8.602, 11.497], [4.061, 9.678, 11.554], [7.552, 3.922, 11.58], [5.655, 2.49, 11.562], [3.75, 4.051, 11.698], [1.847, 2.483, 11.723], [1.504, 5.837, 12.578], [5.896, 1.184, 13.517], [6.581, 7.159, 13.495], [6.397, 4.812, 13.608], [1.896, 1.301, 13.819], [2.155, 8.173, 13.964], [0.046, 10.127, 14.068], [3.864, 10.346, 14.308], [4.012, 3.025, 14.384], [4.197, 6.646, 14.946], [2.024, 4.817, 14.996], [5.914, 8.753, 16.063], [0.541, 2.702, 15.896], [5.822, 0.984, 16.103], [0.529, 6.854, 16.066], [5.958, 4.624, 16.16], [3.045, 8.252, 17.378], [2.895, 1.095, 17.25], [2.9, 4.715, 17.348], [5.265, 10.193, 18.347], [5.113, 2.865, 18.22], [5.275, 6.489, 18.329], [7.676, 4.592, 18.524], [7.59, 8.261, 18.784], [7.644, 1.236, 18.556], [2.105, 6.474, 19.597], [2.039, 10.197, 19.605], [2.146, 2.87, 19.717], [4.469, 4.772, 20.774], [4.339, 8.302, 20.742], [4.36, 1.058, 20.758], [6.842, 6.603, 21.368], [6.816, 10.156, 21.389], [6.805, 2.859, 21.165], [1.32, 4.576, 22.02], [1.473, 8.522, 22.05], [1.315, 1.121, 22.332]]}, "structure_relaxed_in_r2scan": {"lattice_angstrom": [[7.707, 0.0, 0.0], [0.0, 10.9, 0.0], [2.1, 4.997, 39.192]], "species": ["Y", "Y", "Y", "Au", "Au", "Au", "Ga", "P", "Y", "Y", "Au", "P", "P", "Y", "Y", "Y", "Au", "Y", "P", "P", "Ga", "Ga", "P", "P", "P", "P", "Ga", "Ga", "Ga", "Ga", "Ga", "Ga", "Ga", "Ga", "P", "P", "P", "P", "Ga", "P", "Ga", "P", "Ga", "P", "Ga", "P", "Ga", "P", "Ga", "P", "Ga", "P", "Ga", "P", "Ga", "P", "Ga", "P", "Ga", "P", "Ga", "P", "Ga", "P", "Ga", "P", "Ga", "P", "Ga", "P", "Ga", "P", "Ga", "P", "Ga", "P", "Ga", "P", "Ga", "P", "Ga", "P", "Ga", "P", "Ga", "P", "Ga", "P", "Ga", "P", "Ga", "P", "Ga", "P", "P", "P", "P", "P", "Ga", "Ga", "Ga", "Ga", "Ga", "Ga", "P", "Ga", "Ga", "P", "P", "P", "P", "Ga", "Ga", "P", "P", "Ga", "P", "Ga", "Y", "P", "P", "Ga", "P", "P", "Y", "Y", "Y", "Y", "P", "Au", "Y", "Au", "Y", "Au", "Au", "Au", "Au", "Y", "Y", "Y", "Au", "Au", "Au", "Y", "Y", "Y", "Au", "Au", "Au", "Y", "Y", "Y", "Au", "Au", "Au"], "cartesian_positions_angstrom": [[1.79, 5.252, -15.726], [1.272, 1.448, -16.142], [1.538, 8.918, -16.042], [4.024, 7.285, -15.72], [3.975, 10.63, -15.791], [3.798, 3.05, -15.672], [5.892, 1.518, -14.851], [0.03, 7.024, -14.674], [5.877, 4.803, -14.319], [6.047, 9.179, -14.125], [0.703, 3.128, -14.012], [0.936, 10.548, -13.756], [3.651, 6.184, -13.434], [3.368, 1.079, -13.116], [2.03, 8.207, -12.493], [7.28, 1.396, -12.036], [7.046, 6.812, -12.306], [2.168, 4.504, -11.873], [4.321, 9.76, -11.766], [7.059, 4.318, -11.628], [4.821, 3.396, -11.28], [6.422, 8.874, -11.01], [1.767, 1.348, -9.954], [1.968, 6.77, -9.887], [5.798, 7.008, -9.531], [5.647, 1.518, -9.652], [3.802, 10.944, -9.731], [4.032, 5.423, -9.681], [-0.084, 5.545, -9.563], [7.525, 10.716, -9.561], [1.904, 2.681, -7.879], [1.938, 8.104, -7.818], [5.733, 8.213, -7.567], [5.752, 2.763, -7.666], [3.801, 9.566, -7.769], [-0.003, 4.079, -7.72], [3.825, 4.109, -7.703], [0.003, 9.502, -7.599], [0.028, 0.032, -5.747], [5.752, 6.777, -5.729], [0.005, 5.443, -5.787], [5.77, 1.347, -5.778], [3.816, 0.0, -5.804], [1.916, 6.822, -5.812], [3.81, 5.432, -5.773], [1.928, 1.406, -5.838], [1.927, 2.725, -3.854], [0.0, 9.538, -3.854], [1.927, 8.175, -3.854], [0.0, 4.088, -3.854], [5.781, 2.725, -3.854], [3.854, 9.538, -3.854], [5.781, 8.175, -3.854], [3.854, 4.088, -3.854], [3.854, 5.45, -1.927], [1.927, 1.362, -1.927], [3.854, 0.0, -1.927], [1.927, 6.812, -1.927], [0.0, 5.45, -1.927], [5.781, 1.362, -1.927], [0.0, 0.0, -1.927], [5.781, 6.812, -1.927], [5.781, 8.175, 0.0], [3.854, 4.088, 0.0], [5.781, 2.725, 0.0], [3.854, 9.538, 0.0], [1.927, 8.175, 0.0], [0.0, 4.088, 0.0], [1.927, 2.725, 0.0], [0.0, 9.538, 0.0], [0.0, 0.0, 1.927], [5.781, 6.812, 1.927], [0.0, 5.45, 1.927], [5.781, 1.362, 1.927], [3.854, 0.0, 1.927], [1.927, 6.812, 1.927], [3.854, 5.45, 1.927], [1.927, 1.362, 1.927], [1.927, 2.725, 3.854], [0.0, 9.538, 3.854], [1.927, 8.175, 3.854], [0.0, 4.088, 3.854], [5.781, 2.725, 3.854], [3.854, 9.538, 3.854], [5.781, 8.175, 3.854], [3.854, 4.088, 3.854], [3.849, 5.464, 5.776], [1.93, 1.358, 5.793], [3.849, -0.016, 5.788], [1.926, 6.822, 5.804], [0.01, 5.456, 5.775], [5.779, 1.355, 5.774], [0.004, -0.009, 5.77], [5.784, 6.807, 5.777], [7.694, 9.525, 7.689], [0.029, 4.078, 7.692], [3.848, 9.51, 7.719], [3.849, 4.112, 7.708], [5.776, 2.773, 7.658], [1.959, 2.721, 7.726], [5.77, 8.144, 7.717], [1.913, 8.167, 7.757], [0.006, 11.0, 9.519], [3.911, 10.888, 9.628], [5.765, 1.402, 9.532], [7.673, 5.388, 9.637], [3.843, 5.381, 9.7], [1.974, 1.368, 9.654], [5.768, 6.749, 9.64], [1.92, 6.79, 9.774], [0.014, 9.709, 11.393], [5.943, 8.204, 11.469], [2.037, 8.628, 11.521], [4.069, 9.664, 11.595], [7.59, 3.927, 11.574], [5.661, 2.534, 11.573], [3.778, 4.082, 11.729], [1.859, 2.514, 11.739], [1.577, 5.845, 12.551], [5.788, 1.153, 13.459], [6.586, 7.122, 13.5], [6.622, 4.75, 13.725], [1.854, 1.348, 13.815], [2.124, 8.211, 13.99], [-0.014, 10.187, 14.086], [3.806, 10.375, 14.366], [4.009, 3.018, 14.463], [4.201, 6.667, 14.934], [2.001, 4.822, 14.946], [5.912, 8.763, 16.039], [0.639, 2.711, 16.035], [5.862, 1.062, 16.067], [0.557, 6.872, 16.07], [5.926, 4.637, 16.168], [3.033, 8.275, 17.443], [2.939, 1.081, 17.367], [2.929, 4.72, 17.294], [5.272, 10.231, 18.287], [5.112, 2.886, 18.23], [5.285, 6.532, 18.317], [7.713, 4.618, 18.472], [7.6, 8.285, 18.804], [7.64, 1.239, 18.593], [2.141, 6.472, 19.584], [2.056, 10.178, 19.688], [2.145, 2.904, 19.73], [4.504, 4.792, 20.764], [4.307, 8.373, 20.826], [4.298, 1.001, 20.866], [6.89, 6.638, 21.318], [6.725, 10.192, 21.347], [6.783, 2.879, 21.145], [1.278, 4.663, 21.976], [1.438, 8.569, 22.177], [1.322, 1.032, 22.088]]}}], "notes_on_the_results": {"notes": ["in cell 1 the two interfaces together are rich in the semiconductor's anions, as the search could choose among a face's endings and add atoms; a real contact with fewer to draw on could have another barrier", "in its cell the two crystals have mixed, so the interface isn't abrupt: the barrier there is that of the mixed layer found, and not of the contact's own crystal and face, and the interface energy includes the heat of that reaction, as far as this thin cell and short search let it go", "the search could add or remove atoms at the chemical potentials given, as if from a reservoir, and the interface energy includes what that gained; had the two crystals been their only source, with pure elements left over, the same cells would give 0.41 J/m², or less if those elements reacted in turn"]}, "run_times": ["structure search with the learned potential PET-MAD, 2 runs (130 to 155 atoms): 433 to 441 s each on 16 vCPUs (Intel Xeon).", "r²SCAN relaxation in our DFT code (155 atoms): 386 s on 16 vCPUs (AMD EPYC).", "r²SCAN single point in our DFT code (155 atoms): 348 s on 60 vCPUs (AMD EPYC)."]}